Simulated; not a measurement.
{"formula": "AuCl3", "space_group": "P2_1/c", "property": "relaxed structure and ground state", "method": {"name": "vdW-DF-cx", "program": "VASP 6.6.1", "in_general": "The crystal is relaxed with density functional theory in VASP, a plane-wave PAW code, using vdW-DF-cx, a nonlocal van der Waals functional, with spin. DFT starts from a learned potential's guess (PET-MAD or PET-OMat) where that lies near the starting structure, and from the starting structure too where the guess goes far. A few collinear magnetic orders are tried wherever a moment survives, and the relaxation keeps the starting symmetry unless such an order lowers it. All this is at 0 K, for perfectly ordered crystals, without zero-point energy, spin–orbit coupling or a Hubbard U. VASP gives the energies, forces and stresses, and our own optimiser moves the atoms and the cell, with the stress corrected for the finite cutoff."}, "values": {"volume_Å3_per_atom": 26.69, "density_g_per_cm3": 4.72, "formation_energy_eV_per_atom": -0.381, "band_gap_eV": 1.18, "least_direct_gap_eV": 1.26, "magnetic_order": "none"}, "structure": {"cell": {"a": 6.563, "b": 11.059, "c": 6.418, "beta": 113.55}, "sites": [["Au", "4e", 0.0393, 0.0871, 0.2375], ["Cl", "4e", 0.1908, 0.6593, 0.1045], ["Cl", "4e", 0.2606, 0.0058, 0.0598], ["Cl", "4e", 0.3368, 0.171, 0.52]], "relaxed_in": "vdW-DF-cx", "starting_structure": "a measured one from the Crystallography Open Database", "before_relaxation": {"space_group": "P2_1/c", "cell": {"a": 6.57, "b": 11.04, "c": 6.44, "beta": 113.3}, "sites": [["Au", "4e", 0.0415, 0.0868, 0.2337], ["Cl", "4e", 0.18, 0.662, 0.105], ["Cl", "4e", 0.258, 0.003, 0.059], ["Cl", "4e", 0.335, 0.169, 0.509]]}}, "measured": ["Measured at an unlisted temperature: a = 6.570 Å, b = 11.040 Å, c = 6.440 Å and β = 113.30° (Clark et al., Acta Crystallographica, 1958; COD 2310075). The relaxed volume is 0.5% smaller. In the measured cell, the relaxed fractional coordinates put every atom within 0.08 Å of its measured place."], "notes_on_the_results": {"notes": ["Relaxed AuCl₃: space group P2_1/c, 16 atoms in the primitive cell, 26.69 Å³ per atom, 4.72 g/cm³", "Neighbours: Au has 4 Cl (2 at 2.27, 1 at 2.35 and 1 at 2.36 Å) [AuCl₄ square, angles 85 to 92°]. Cl1 has 1 Au at 2.27 Å. Cl2 has 2 Au at 2.35 and 2.36 Å (95° apart). Cl3 has 1 Au at 2.27 Å. The shortest Au–Au distance is 3.47 Å.", "The strongest bonds, judged by their lengths, form separate Au₂Cl₆ groups, and the shortest contact between those is Au–Cl at 3.48 Å.", "DFT ends in this structure both from the starting structure and from a learned potential's guess.", "Formation energy: −0.381 eV per atom, from fcc Au (space group Fm-3m) and Cl₂ molecules.", "Magnetism: no moments survive from a start with parallel spins.", "Band gap (vdW-DF-cx): 1.18 eV, indirect, from the zone-boundary point k = (0.5, 0, 0) to a point near k = (0.56, 0, −0.42). The least direct gap is 1.26 eV, at a point near k = (0.56, 0, −0.22). Here k is in the reciprocal axes of the conventional cell."]}, "run_times": {"this_calculation": ["VASP, vdW-DF-cx single point, 2 runs (16 atoms, 12 k-points, spin-polarised, light settings): 72 s to 1.7 min each on 32 vCPUs (AMD EPYC).", "The learned potential PET-OMat, finite-difference Hessian to precondition DFT's relaxation, 3 runs (16 atoms): 10 to 12 s each on 4 vCPUs (AMD EPYC), summing to 33 s.", "VASP, vdW-DF-cx relaxation, 3 runs (16 atoms): from 2.7 min (8 k-points, 4 steps) to 7.9 min (12 k-points, 8 steps) on 32 vCPUs, summing to 17 min.", "VASP, vdW-DF-cx single point with band energies (16 atoms, 24 k-points, bands at 167 k-points): 7.5 min on 32 vCPUs (AMD EPYC).", "Together these used 15 vCPU-hours."]}}